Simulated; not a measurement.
{"property": "core-level binding energies and their shifts (XPS)", "surface": "Si(100)-(2×1), with one OH and one H on each dimer, and every OH on the same side of the row", "species": "Mo(NtBu)2(NMe2)2 (bis(tert-butylimido)bis(dimethylamido)molybdenum), after a reaction on the surface. It has become C12H31MoN4 (with H from the slab, bonded to the surface's O). Within the slab 1 O–H bond opened.", "structure_from": "r²SCAN+rVV10 in our DFT code relaxed it, after a search with a learned potential. That search was for the whole adsorbate and met this product on the way, so other products may lie lower, and the barrier to it wasn't calculated. In that functional it lies at -1.90 eV from the clean slab and the free adsorbate.", "series": ["Core levels of the products of the adsorption of compounds of Mo on Si(100)-(2×1), with one OH and one H on each dimer, and every OH on the same side of the row, changing the ligands", "Core levels of the products of the adsorption of Mo(NtBu)2(NMe2)2 on Si(100), changing how the surface is ended"], "slab": "The slab was cut from the bulk crystal, with 7 atomic layers and an H-capped back. The lowest 2 layers and their H are held. The best arrangements from annealing with the learned potential PET-MAD-S were at most 0.01 eV lower in DFT. Its pattern was then repeated in a wider cell. Here its cell has 112 Si, 78 H, 8 O, Mo, 12 C and 4 N in all, on 2.36 nm², which makes 0.42 of the added species per nm². The clean face is metastable, as a rearranged form of a slab of 84 atoms lies about 0.8 eV lower in r²SCAN+rVV10.", "definition": "A binding energy is the energy that takes one electron out of that atom's core shell, with the other electrons relaxed and the nuclei held, as in the main line of an X-ray photoelectron spectrum (XPS). It counts from the clean face's vacuum level, with the substrate's own lines held where they are on the clean face, as spectra are aligned in practice. A measured spectrum counts from the sample's Fermi level, and so lies several eV lower, so it's the distances between the lines here, the substrate's included, that compare with one. A shift is this line less the other, so that a positive one is a higher binding energy. Its initial-state part is the change in the depth of the shell's Kohn–Sham level without a hole, and its final-state part is the rest, which is negative where the hole is better screened. Satellites, multiplets and vibrations are left out.", "method": "Plane-wave PAW DFT in VASP 6.6.1, in r²SCAN, HSE06 and PBEsol, all on that one structure, with a cutoff of 450 eV, real-space projectors, Gaussian smearing of 0.05 eV, a shifted 2×2 mesh, and the Coulomb kernel cut off across the vacuum. The PAW files are Si_GW, H, O, Mo_sv, C and N_GW. Each energy is the difference of two self-consistent total energies, with and without the hole (ΔSCF). The hole is spherical and has no spin, and the rest of the core is frozen. The runs have no spin. The electron leaves the slab. Our own classical correction turns the thin slab, with a hole in every cell, into a thick solid with one hole. It treats the hole as a charge in a layered dielectric (after Komsa and Pasquarello, Phys. Rev. Lett. 110, 095505, 2013), whose permittivity is the slab's own answer to a field in r²SCAN. With a hole the bands' fillings are held, with few or no empty bands, so VASP's warnings of too few bands and of their order are expected. The energy is minimised until a step gains under 3 meV, or for at most 16 steps (twice, if those still gain over 30), in PBEsol from the ground state's orbitals, and then in each other functional from the last one's. That aims at the state which grows out of the ground state, though where the hole pulls an empty level down, electrons can drift into it. HSE06 took one point of that mesh, plus r²SCAN's change from there to the whole mesh. Charges are Bader's, from critic2, and count the hole's own. They're only a rough guide to a shift, since a hole makes its atom's basin swell, and the border between two atoms of one element moves easily. So a species' gain of Bader electrons overstates what the hole draws from the slab, most of all where its atom is bonded to the surface. A bond here is a distance within about 0.4 Å of the sum of two covalent radii.", "scale": "", "known_errors": "Our lab check was on bare and ended faces of Si, Ge, diamond and SiC, small organic molecules on Si and Ge, and bare III–V faces. r²SCAN missed 31 measured shifts between two lines of one element in one sample by 0.12 eV on average, or 25% of their mean size (HSE06 by 0.12 eV and PBEsol by 0.14 eV), and by 0.6 at most, and had the right sign in 24 of the 25 of 0.2 eV or more. It missed 6 distances between lines of unlike elements by 0.17 eV on average, or 0.06% (HSE06 by 0.16 eV and PBEsol by 0.24 eV), and by 0.3 at most. In a change of those from one species or surface to another it missed by 0.23 eV, or 25% of the changes' mean size. That met our own marks. It had no case like this one, with such a species on this sort of substrate, so these values' errors may be larger. A transition metal's own line in a compound is less sure: r²SCAN missed 6 measured shifts of Ti, Cr, Fe and Co between gases by 0.45 eV on average, or 18% (HSE06 by 0.30 eV). The scale of Mo is set in a metallic crystal, and carries over to other materials less well. On such scales r²SCAN's binding energies of gases were off from measurements by -0.1 to +0.1 eV for Sn, -1.2 to -0.3 eV for Ti, -1.1 to -0.3 eV for Cr, +0.3 to +0.4 eV for Fe and +0.2 to +0.9 eV for Co (at most 0.3%), and no other element was tested. A distance between such a line and another element's has that error too, and shifts between like compounds should be surer. On the molecules by which we chose the PAW files, r²SCAN's shifts differed on average from those of all-electron PySCF, whose whole core relaxes, by 0.17 eV for Mo (3%; 4 molecules; 0.04 eV in the final-state part alone), 0.04 eV for N (1%; 8 molecules; 0.02 eV in the final-state part alone), 0.05 eV for C (1%; 10 molecules; 0.03 eV in the final-state part alone), 0.03 eV for O (2%; 8 molecules; 0.05 eV in the final-state part alone) and 0.18 eV for Si (7%; 6 molecules; 0.11 eV in the final-state part alone). In tests on a few insulators and semiconductors, a line moved by 0.03 eV on average and 0.16 at most with the holes twice as far apart, at the same coverage (21 holes, in PBEsol); by 0.03 eV on average and 0.10 at most with a thicker slab (9 holes, in PBEsol); by 0.01 eV on average and 0.08 at most with a finer k-mesh (15 holes, in PBEsol); by 0.03 eV on average and 0.13 at most with a cutoff of 600 eV and exact projectors (9 holes, in r²SCAN). No shift of a surface species from a free molecule was checked against measurements, and such a one also has the error of the face's vacuum level. The lines are for this coverage, and include the field of the species in the other cells. In three PBEsol tests outside metals, a quarter of the coverage moved a line by 0.14 to 0.37 eV, or 14 to 27% of the species' change to the vacuum level. A line also depends on its structure: bonds 0.02 Å shorter moved one molecule's Hf 4f by 0.22 eV.", "substrate": {"about": "Its own lines are of a hole on one atom near the clean slab's middle, which is only 6 Å under its outermost atoms, moved by their initial-state shifts to the mean of that element's atoms there.", "binding_energy_eV": {"Si 2p3/2": {"r²SCAN": 103.57, "HSE06": 103.68, "PBEsol": 103.71}}, "standard_deviation_of_those_atoms'_levels_in_r²SCAN_eV": {"Si": 0.15}, "electronic_permittivity_in_the_slab's_middle_in_r²SCAN": 11.3, "change_of_the_vacuum_level_from_the_clean_face's_in_r²SCAN_eV": -0.44}, "lines": [{"line": "Mo 3d5/2", "atom": "Mo1", "which_is": "Mo in C12H31MoN4, bonded to 4 N, and to O of the surface", "atoms_like_it_with_itself": 1, "bond_lengths_ang": {"N": [1.75, 1.75, 2.08, 2.3], "surface O": [1.99]}, "height_over_the_clean_face's_outermost_heavy_atom_ang": 2.0, "doubt": "Its energy was slow to settle, probably as electrons drifted into a level that the hole pulls down. So every functional's value may include some or all of that transfer, and a measured line may be split, or lie higher. ", "binding_energy_eV": {"r²SCAN": 235.02, "HSE06": 235.64, "PBEsol": 234.66}, "shifts": [{"from": "free Mo(NtBu)2(NMe2)2's Mo bonded to 4 N", "eV": {"r²SCAN": -0.15, "HSE06": -0.11, "PBEsol": -0.17}, "initial-state_part_in_r²SCAN_eV": 0.98, "final-state_part_in_r²SCAN_eV": -1.13}], "in_r²SCAN": {"bader_charge_without_and_with_the_hole_e": [2.33, 1.99], "species'_gain_of_bader_electrons_with_the_hole": 0.33, "correction_for_the_hole's_images_already_included_eV": 1.82}}, {"line": "N 1s", "atom": "N2", "which_is": "N in C12H31MoN4, bonded to H, 2 C and Mo", "atoms_like_it_with_itself": 1, "bond_lengths_ang": {"H": [1.02], "C": [1.47, 1.47], "Mo": [2.3]}, "hydrogen_bonds": ["donated to O, 2.12 Å from the H"], "height_over_the_clean_face's_outermost_heavy_atom_ang": 1.5, "binding_energy_eV": {"r²SCAN": 404.39, "HSE06": 404.48, "PBEsol": 404.45}, "shifts": [{"from": "free Mo(NtBu)2(NMe2)2's N bonded to 2 C and Mo", "eV": {"r²SCAN": 1.33, "HSE06": 1.36, "PBEsol": 1.21}, "initial-state_part_in_r²SCAN_eV": 1.73, "final-state_part_in_r²SCAN_eV": -0.4}], "in_r²SCAN": {"bader_charge_without_and_with_the_hole_e": [-1.15, -1.22], "species'_gain_of_bader_electrons_with_the_hole": 0.12, "correction_for_the_hole's_images_already_included_eV": 1.74}}, {"line": "C 1s", "atom": "C3", "which_is": "C in C12H31MoN4, bonded to 3 H and N", "atoms_like_it_with_itself": 2, "bond_lengths_ang": {"H": [1.09, 1.1, 1.1], "N": [1.46]}, "height_over_the_clean_face's_outermost_heavy_atom_ang": 1.7, "binding_energy_eV": {"r²SCAN": 289.55, "HSE06": 289.55, "PBEsol": 289.5}, "shifts": [{"from": "free Mo(NtBu)2(NMe2)2's C bonded to 3 H and N", "eV": {"r²SCAN": -1.21, "HSE06": -1.22, "PBEsol": -1.24}, "initial-state_part_in_r²SCAN_eV": 0.02, "final-state_part_in_r²SCAN_eV": -1.23}], "in_r²SCAN": {"bader_charge_without_and_with_the_hole_e": [0.41, -0.77], "species'_gain_of_bader_electrons_with_the_hole": 0.11, "range_of_the_like_atoms'_initial-state_shifts_from_this_one_eV": [0.0, 0.15], "correction_for_the_hole's_images_already_included_eV": 1.78}}, {"line": "C 1s", "atom": "C4", "which_is": "C in C12H31MoN4, bonded to 3 H and N", "atoms_like_it_with_itself": 2, "bond_lengths_ang": {"H": [1.09, 1.09, 1.09], "N": [1.47]}, "height_over_the_clean_face's_outermost_heavy_atom_ang": 0.4, "binding_energy_eV": {"r²SCAN": 289.94, "HSE06": 290.0, "PBEsol": 289.85}, "shifts": [{"from": "free Mo(NtBu)2(NMe2)2's C bonded to 3 H and N", "eV": {"r²SCAN": -0.82, "HSE06": -0.78, "PBEsol": -0.88}, "initial-state_part_in_r²SCAN_eV": 0.54, "final-state_part_in_r²SCAN_eV": -1.36}], "in_r²SCAN": {"bader_charge_without_and_with_the_hole_e": [0.31, -0.81], "species'_gain_of_bader_electrons_with_the_hole": 0.1, "range_of_the_like_atoms'_initial-state_shifts_from_this_one_eV": [0.0, 0.23], "correction_for_the_hole's_images_already_included_eV": 1.65}}, {"line": "N 1s", "atom": "N5", "which_is": "N in C12H31MoN4, bonded to 2 C and Mo", "atoms_like_it_with_itself": 1, "bond_lengths_ang": {"C": [1.46, 1.46], "Mo": [2.08]}, "hydrogen_bonds": ["accepted from O, 1.61 Å from the H"], "height_over_the_clean_face's_outermost_heavy_atom_ang": 1.9, "binding_energy_eV": {"r²SCAN": 402.31, "HSE06": 402.35, "PBEsol": 402.49}, "shifts": [{"from": "free Mo(NtBu)2(NMe2)2's N bonded to 2 C and Mo", "eV": {"r²SCAN": -0.75, "HSE06": -0.77, "PBEsol": -0.75}, "initial-state_part_in_r²SCAN_eV": 0.17, "final-state_part_in_r²SCAN_eV": -0.92}], "in_r²SCAN": {"bader_charge_without_and_with_the_hole_e": [-1.2, -1.17], "species'_gain_of_bader_electrons_with_the_hole": 0.18, "correction_for_the_hole's_images_already_included_eV": 1.8}}, {"line": "N 1s", "atom": "N6", "which_is": "N in C12H31MoN4, bonded to C and Mo", "atoms_like_it_with_itself": 2, "bond_lengths_ang": {"C": [1.44], "Mo": [1.75]}, "height_over_the_clean_face's_outermost_heavy_atom_ang": 3.3, "doubt": "Its energy was slow to settle, probably as electrons drifted into a level that the hole pulls down. So every functional's value may include some or all of that transfer, and a measured line may be split, or lie higher. ", "binding_energy_eV": {"r²SCAN": 401.65, "HSE06": 401.81, "PBEsol": 401.81}, "shifts": [{"from": "free Mo(NtBu)2(NMe2)2's N bonded to C and Mo", "eV": {"r²SCAN": -0.42, "HSE06": -0.39, "PBEsol": -0.47}, "initial-state_part_in_r²SCAN_eV": 0.65, "final-state_part_in_r²SCAN_eV": -1.07}], "in_r²SCAN": {"bader_charge_without_and_with_the_hole_e": [-1.12, -1.07], "species'_gain_of_bader_electrons_with_the_hole": 0.25, "range_of_the_like_atoms'_initial-state_shifts_from_this_one_eV": [0.0, 0.18], "correction_for_the_hole's_images_already_included_eV": 1.83}}, {"line": "C 1s", "atom": "C7", "which_is": "C in C12H31MoN4, bonded to N and 3 C", "atoms_like_it_with_itself": 2, "bond_lengths_ang": {"N": [1.44], "C": [1.53, 1.53, 1.54]}, "height_over_the_clean_face's_outermost_heavy_atom_ang": 4.6, "binding_energy_eV": {"r²SCAN": 290.75, "HSE06": 290.87, "PBEsol": 290.83}, "shifts": [{"from": "free Mo(NtBu)2(NMe2)2's C bonded to N and 3 C", "eV": {"r²SCAN": -0.24, "HSE06": -0.22, "PBEsol": -0.28}, "initial-state_part_in_r²SCAN_eV": 0.57, "final-state_part_in_r²SCAN_eV": -0.81}], "in_r²SCAN": {"bader_charge_without_and_with_the_hole_e": [0.47, -0.66], "species'_gain_of_bader_electrons_with_the_hole": 0.15, "range_of_the_like_atoms'_initial-state_shifts_from_this_one_eV": [0.0, 0.05], "correction_for_the_hole's_images_already_included_eV": 2.02}}, {"line": "C 1s", "atom": "C8", "which_is": "C in C12H31MoN4, bonded to 3 H and C", "atoms_like_it_with_itself": 6, "bond_lengths_ang": {"H": [1.09, 1.09, 1.09], "C": [1.53]}, "height_over_the_clean_face's_outermost_heavy_atom_ang": 5.6, "binding_energy_eV": {"r²SCAN": 289.64, "HSE06": 289.69, "PBEsol": 289.63}, "shifts": [{"from": "free Mo(NtBu)2(NMe2)2's C bonded to 3 H and C", "eV": {"r²SCAN": -0.24, "HSE06": -0.23, "PBEsol": -0.28}, "initial-state_part_in_r²SCAN_eV": 0.5, "final-state_part_in_r²SCAN_eV": -0.74}], "in_r²SCAN": {"bader_charge_without_and_with_the_hole_e": [0.01, -1.08], "species'_gain_of_bader_electrons_with_the_hole": 0.13, "range_of_the_like_atoms'_initial-state_shifts_from_this_one_eV": [-0.12, 0.15], "correction_for_the_hole's_images_already_included_eV": 2.1}}, {"line": "O 1s", "atom": "O9", "which_is": "surface O bonded to Si, and to Mo of the species", "atoms_like_it_with_itself": 1, "bond_lengths_ang": {"Si": [1.62], "species Mo": [1.99]}, "height_over_the_clean_face's_outermost_heavy_atom_ang": 0.1, "binding_energy_eV": {"r²SCAN": 534.69, "HSE06": 534.64, "PBEsol": 534.79}, "in_r²SCAN": {"bader_charge_without_and_with_the_hole_e": [-1.46, -0.89], "correction_for_the_hole's_images_already_included_eV": 1.64}}], "agreement_of_the_functionals": {"shifts_whose_sign_they_agree_on": 8, "shifts_whose_sign_they_disagree_on": 0, "their_mean_span": "0.07 eV, or 11% of the shifts' mean size"}, "clean_face's_top_atoms'_binding_energies_in_r²SCAN_eV": ["O bonded to H and Si, 0.0 Å deep: 536.60"], "structure": {"about": "In Å, with z along the outward normal. The atoms with lines are numbered, and the rest of the species and the slab's nearest atoms follow.", "cell_ang": [[15.375, 0.0, 0.0], [0.0, 15.375, 0.0], [0.0, 0.0, 28.0]], "atoms": ["Mo1 0.00 0.00 0.00", "N2 2.12 0.70 -0.56", "C3 -1.93 -2.22 -0.28", "C4 2.13 1.75 -1.59", "N5 -1.93 -0.77 -0.11", "N6 0.62 -1.07 1.24", "C7 1.02 -1.55 2.54", "C8 1.09 -0.40 3.55", "O9 0.20 -0.55 -1.90", "H 2.52 -0.13 -0.99", "C -0.03 -2.58 3.01", "C 2.37 -2.26 2.42", "H -0.08 -3.42 2.31", "H -1.01 -2.12 3.07", "H 0.25 -2.96 4.00", "H 3.16 -1.56 2.14", "H 2.65 -2.71 3.38", "H 2.32 -3.04 1.66", "H 0.10 0.05 3.66", "H 1.78 0.37 3.21", "H 1.42 -0.76 4.53", "C 0.37 3.77 1.23", "C -0.83 2.82 1.23", "C -1.30 2.60 2.68", "C -1.95 3.43 0.38", "N -0.45 1.56 0.65", "H 1.18 3.36 1.84", "H 0.73 3.94 0.22", "H 0.07 4.73 1.66", "H -2.13 1.89 2.72", "H -0.49 2.21 3.29", "H -1.64 3.55 3.11", "H -1.60 3.58 -0.64", "H -2.27 4.39 0.80", "H -2.82 2.76 0.34", "C 3.03 1.08 0.53", "H 3.11 1.81 -2.06", "H 1.38 1.53 -2.35", "H 1.89 2.70 -1.13", "H 4.02 1.33 0.14", "H 3.12 0.26 1.24", "H 2.63 1.95 1.05", "C -2.86 -0.41 0.96", "H -1.29 -2.50 -1.12", "H -2.95 -2.57 -0.50", "H -1.57 -2.74 0.61", "H -2.97 0.67 1.01", "H -2.52 -0.77 1.94", "H -3.84 -0.86 0.76", "H -2.88 -0.40 -1.35", "Si 0.27 -1.03 -3.45", "O 4.36 -0.45 -2.01", "H 0.25 3.87 -2.17", "H -3.58 -4.00 -2.21", "H 4.20 3.87 -2.16", "H 0.33 -4.02 -2.19", "H -3.56 3.77 -2.17", "O -3.67 -0.30 -2.01", "H 5.27 -0.39 -1.71", "Si 0.31 -3.45 -3.57", "Si 4.16 4.33 -3.58", "Si 2.22 -0.38 -4.69", "Si 4.21 -1.02 -3.58", "Si -3.55 -3.40 -3.57", "Si 0.29 4.33 -3.59", "Si 2.23 3.68 -4.76", "Si -1.62 -0.38 -4.74", "Si -3.55 -0.96 -3.50", "Si -3.54 4.29 -3.58"]}, "run_times": ["the ground state of a slab in VASP, in PBEsol and then r²SCAN, with its answer to a field (215 atoms): 1,352 s on 32 vCPUs (AMD EPYC).", "the ground state of a slab in VASP, in PBEsol and then r²SCAN and then HSE06 (215 atoms): 3,573 s on 32 vCPUs (Intel Xeon).", "a core hole of a slab in VASP, in PBEsol and then r²SCAN, 9 runs (215 atoms): 734 to 1,412 s each on 32 vCPUs (AMD EPYC, Intel Xeon).", "a core hole of a slab in VASP, in PBEsol and then r²SCAN and then HSE06, 9 runs (215 atoms): 1,640 to 2,956 s each on 32 vCPUs (AMD EPYC, Intel Xeon)."]}